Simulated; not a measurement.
{"formula": "RbKVSeS2", "space_group": "C2/m", "property": "Bader charges", "method": {"name": "r²SCAN+rVV10, with Bader's analysis of the density", "program": "our DFT code", "known_error": "In our tests on over 100 crystals, our DFT code's and VASP's mean charges of an element differed by 0.01 e in the median, and by about 0.3 e at most, in perchlorates, where our DFT code's match a calculation with all the electrons."}, "notes": ["A Bader charge is not an oxidation state: in a salt it's usually smaller, and in an alloy it also counts how the atoms share the space.", "Our own script averages the atoms' charges, and gives any maximum of the density on a bond between two like atoms of a non-metal or metalloid to those atoms."], "caution": "The crystal's structure or ground state is in some doubt; see the notes after the results.", "values": {"mean_charges_e": {"Rb": 0.82, "K": 0.83, "V": 1.46, "Se": -1.04, "S": -1.04}, "mean_basin_volumes_Å3": {"Rb": 28.9, "K": 21.5, "V": 10.6, "Se": 43.6, "S": 35.6}}, "structure": {"cell": {"a": 13.327, "b": 6.904, "c": 9.602, "beta": 127.22}, "sites": [["Rb", "4i", 0.2008, 0, 0.8114], ["K", "4i", 0.4119, 0, 0.6485], ["V", "4i", 0.1084, 0, 0.169], ["Se", "4i", 0.3061, 0, 0.2404], ["S", "4g", 0, 0.254, 0], ["S", "4i", 0.1112, 0, 0.3939]], "relaxed_in": "r²SCAN+rVV10", "starting_structure": "a calculated one from the Open Quantum Materials Database"}, "ground_state": {"method": "r²SCAN+rVV10", "program": "our DFT code", "energy_above_hull_meV_per_atom": 3, "magnetic_order": "none"}, "notes_on_the_results": {"notes": ["The remaining notes are on the crystal's structure and ground state.", "The crystal's relaxation began in space group P-1 with 12 atoms in the primitive cell, and ended within 0.03 Å of the higher symmetry of space group C2/m.", "At its size, the gap in r²SCAN+rVV10 is typically 20 to 40% too narrow, by our tests, and can be under half the real one."]}, "run_times": {"this_property": ["Our DFT code, r²SCAN+rVV10 single point with Bader charges (12 atoms, 120 k-points): 33 s on 16 vCPUs (Intel Xeon)."]}}